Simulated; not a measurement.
{"formula": "PbSe", "space_group": "Fm-3m", "property": "point defect", "of": {"defect": "interstitial Pb"}, "method": {"name": "HSE06 supercell at one k-point, with the atoms relaxed from where r²SCAN+rVV10 left them after a search in PBEsol, and corrected for its size, with r²SCAN+rVV10's changes of energy in a larger supercell of 128 atoms", "program": "VASP 6.6.1, with our DFT code for the band gap and the permittivities, and pydefect 0.10.1 for the correction", "known_error": "This sort of defect wasn't checked systematically, but donors' levels deeper than 0.1 eV were 0.3 eV from measured ones on average, and anion vacancies' 0.5 eV; those tests had no larger supercell and no relaxation in the hybrid."}, "notes": ["Only the nearest neighbours are listed, so longer bonds may be left out.", "A shallow level's depth isn't the hybrid's own, since the model takes its mass and permittivity from the study in r²SCAN.", "The remaining notes are on the crystal's structure and ground state.", "Without spin–orbit coupling, the gap in r²SCAN+rVV10 of a compound of Pb, Bi or Po can be far wider than the real one, as it is in PbTe and Bi₂Te₃.", "With spin–orbit coupling a gap in r²SCAN+rVV10 is usually too narrow, so it needn't be nearer the real one than the gap without."], "caution": "Some of these results are doubtful; see the notes after them.", "values": {"host_band_gap_eV": 0.72, "stable_charges": [2, 1, 0], "further_charges_may_be_stable": true, "transition_levels": [{"charges": "+2/+1", "above_valence_band_eV": 0.72, "below_conduction_band_eV": 0.0, "kind": "shallow donor"}, {"charges": "+1/0", "above_valence_band_eV": 0.72, "below_conduction_band_eV": 0.0, "kind": "shallow donor"}]}, "structure": {"cell": {"a": 6.14}, "sites": [["Pb", "4a", 0, 0, 0], ["Se", "4b", 0.5, 0.5, 0.5]], "relaxed_in": "r²SCAN+rVV10", "starting_structure": "a measured one from the Crystallography Open Database"}, "ground_state": {"method": "r²SCAN+rVV10", "program": "our DFT code", "energy_above_hull_meV_per_atom": 0, "magnetic_order": "none"}, "notes_on_the_results": {"notes": ["Charges from +4 to 0 were calculated, in a supercell of 54 atoms whose images lie 13.0 Å apart. There, at one mean-value k-point, away from Γ, VASP relaxed five defect structures with PBEsol, and then, with r²SCAN+rVV10, the best at each charge that the defect held. A relaxation stops, often at its first step in the second functional, once it is predicted to gain under 4 meV more in the first or 8 meV in the second, and that gain is counted. One that runs out of steps may have up to 50 meV left. The size correction (after Kumagai and Oba) uses a static permittivity of over 200.", "VASP then relaxed the perfect cell and three of the defect's structures in HSE06, on the same lattice but without dispersion forces. The perfect cell's atoms hardly moved. The valence-band top is the perfect cell's highest level, moved by r²SCAN's step from its k-point to the true top, and the gap of 0.7 eV is HSE06's by our DFT code. Spin–orbit coupling is left out, and may narrow that gap by up to about 1 eV.", "With r²SCAN+rVV10, VASP also relaxed the states that are stable or nearly so in a larger supercell, of 128 atoms whose images lie 17.4 Å apart, and corrected them likewise. That changed their energies by −0.01 eV at +2, +0.13 eV at +1 and +0.21 eV at 0. HSE06 wasn't run in that cell, and its energies at those charges are given the same changes.", "As the Fermi level rises through the gap, the defect's charge goes from +2 to +1, then 0. (+2/+1) is shallow: no deeper state of its electron was found, and a hydrogen-like model with a calculated band mass of 0.17 free-electron masses binds it by under 0.01 eV. (+1/0) is shallow: no deeper state of its electron was found, and a hydrogen-like model with a calculated band mass of 0.17 free-electron masses binds it by under 0.01 eV. No negative state was found to be stable in the gap.", "Counting from the valence-band top, the study from r²SCAN+rVV10's energies, in the same gap, has (+2/+1) shallow, under 0.01 eV from the conduction-band bottom by a hydrogen-like model; (+1/0) shallow, under 0.01 eV from the conduction-band bottom by a hydrogen-like model.", "At a charge of +2, it has 4 Se at 2.86 to 2.96 Å and 4 Pb at 3.10 to 3.20 Å.", "At a charge of 0 it can rearrange, but the best such structure that was found misses being stable by 0.32 eV where it comes nearest: it has 3 Se at 2.84 to 2.91 Å and 4 Pb at 2.99 to 3.34 Å, and one Pb atom has moved 1.4 Å away from it.", "The defect's own relaxation in HSE06 gained 0.01 eV at +2, 0.02 eV at +1 and 0.02 eV at 0.", "No run was made at a negative charge, since the search stops where PBEsol shows no level of the defect's own for more electrons, so such a state isn't ruled out.", "The remaining notes are on the crystal's structure and ground state.", "An estimate puts this formula's other structure higher. It rests on a stored DFT result in our DFT code's r²SCAN+rVV10."]}, "run_times": {"this_property": ["Our DFT code, r²SCAN single point, 2 runs (2 atoms): 3 s (6×6×6 k-mesh) and 5 s (9×9×9 k-mesh) on 4 vCPUs.", "Our DFT code, r²SCAN single point with band energies, 3 runs (2 atoms, 7×7×7 k-mesh): from 3 s (bands at 3 k-points) to 5 s (bands at 4 k-points) on 4 vCPUs, summing to 13 s.", "Our DFT code, HSE06 single point (2 atoms, 6×6×6 k-mesh): 5 s on 16 vCPUs (AMD EPYC).", "Our DFT code, r²SCAN DFPT Γ-point phonons, permittivity and Born charges with their ground state (2 atoms, 9×9×9 k-mesh, 9×9×9 k-mesh for the density and further k-points of its own for the field's response): 30 s on 4 vCPUs (Intel Xeon).", "Our DFT code, r²SCAN DFPT Γ-point phonons with their ground state (2 atoms, 14×14×14 k-mesh): 6 s on 16 vCPUs (AMD EPYC).", "pydefect, finite-size charge corrections, 10 runs: 1 to 3 s each on 4 vCPUs, summing to 18 s.", "Its runs, timed or not, include those on the perfect crystal, and the semilocal search for the defect's structures."]}}